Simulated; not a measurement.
{"formula": "RbTlHgTe2", "space_group": "P2/c", "property": "electric field gradients and quadrupole couplings", "method": {"name": "r²SCAN+rVV10", "program": "dft", "known_error": "These runs use's own PAW data, which differ from the ground state's."}, "notes": ["The gradients are for atoms at rest. Vzz is the tensor's principal value of largest size. A coupling is the size of eQVzz/h, for the isotope's tabulated quadrupole moment Q (Stone, IAEA, INDC(NDS)-0833, 2021).", "Spin–orbit coupling is left out, which can move the gradients at and beside Tl, Hg and Te. In our tests it moved some heavy elements' by next to nothing, and Bi's in Bi₂Se₃ by over half.", "We haven't compared a gradient at Tl and Hg with measurement, so the known error doesn't cover it.", "The remaining notes are on the crystal's structure and ground state.", "Without spin–orbit coupling, a narrow gap in r²SCAN+rVV10 of a compound of Sb, Te, Hg or Tl can be too wide as well as too narrow."], "structure": {"cell": {"a": 8.044, "b": 6.316, "c": 7.537, "beta": 96.51}, "sites": [["Rb", "2e", 0, 0.2381, 0.25], ["Tl", "2f", 0.5, 0.071, 0.25], ["Hg", "2b", 0.5, 0.5, 0], ["Te", "4g", 0.2415, 0.2759, 0.8452]], "relaxed_in": "r²SCAN+rVV10", "starting_structure": "a calculated one from the Alexandria database"}, "values": {"sites": {"Rb": {"Vzz_1e21_V_per_m2": 2.45, "asymmetry": 0.28, "isotope": "87Rb", "quadrupole_coupling_size_MHz": 7.92, "highest_NQR_line_MHz": 4.01}, "Tl": {"Vzz_1e21_V_per_m2": 23.0, "asymmetry": 0.27}, "Hg": {"Vzz_1e21_V_per_m2": -56.9, "asymmetry": 0.06, "Vzz_axis": "towards a neighbouring Te", "isotope": "201Hg", "quadrupole_coupling_size_MHz": 532, "highest_NQR_line_MHz": 266}, "Te": {"Vzz_1e21_V_per_m2": 45.6, "asymmetry": 0.38}}}, "ground_state": {"method": "r²SCAN+rVV10", "program": "dft", "energy_above_hull_meV_per_atom": 61, "magnetic_order": "none"}, "notes_on_the_results": {"notes": ["Among the atoms of Hg, Vzz lies along 2 different directions."]}, "run_times": {"this_property": ["r²SCAN+rVV10 single point with electric field gradients (10 atoms, 120 k-points): 19 s on 4 vCPUs (Intel Xeon)."]}}